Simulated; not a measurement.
{"formula": "Ca2PdSb2", "space_group": "C2/m", "property": "Mössbauer parameters", "of": {"nucleus": "121Sb"}, "method": {"name": "r²SCAN+rVV10", "program": "dft", "known_error": "In our tests its isomer shifts missed 16 measured ones by 0.5 mm/s on average, and its quadrupole couplings missed 83 measured ones of various elements, three of them Sb's, by 10% in the median."}, "notes": ["The parameters are for atoms at rest. Velocities are for the γ ray of 37.13 keV. The coupling is eQVzz, for the ground level's tabulated quadrupole moment Q of −543 mb (Stone, IAEA, INDC(NDS)-0833, 2021). A site's number counts its element's sites in the structure's order.", "The isomer shift is against InSb, from the density at the nucleus by a straight line that is fitted to the measured shifts of 16 sites. In our tests that line put InSb itself at +0.47 mm/s, and not at zero. How well it ranks similar crystals hasn't been tested.", "Spin–orbit coupling is left out, which can move the gradients at and beside Sb. In our tests it moved some heavy elements' by next to nothing, and Bi's in Bi₂Se₃ by over half."], "values": {"sites": {"Sb1": {"isomer_shift_mm_per_s": 0.83, "quadrupole_coupling_mm_per_s": -10.94, "Vzz_1e21_V_per_m2": 25.0, "asymmetry": 0.19, "Vzz_axis": "at 63° to its shortest bond (to Pd)"}, "Sb2": {"isomer_shift_mm_per_s": 0.85, "quadrupole_coupling_mm_per_s": -8.66, "Vzz_1e21_V_per_m2": 19.8, "asymmetry": 0.6, "Vzz_axis": "along c"}}, "mean_isomer_shift_mm_per_s": 0.84}, "structure": {"cell": {"a": 11.148, "b": 4.583, "c": 11.316, "beta": 118.38}, "sites": [["Ca", "4i", 0.0056, 0, 0.3366], ["Ca", "4i", 0.1756, 0, 0.1125], ["Pd", "4i", 0.2849, 0, 0.6483], ["Sb", "4i", 0.3489, 0, 0.4342], ["Sb", "4i", 0.4695, 0, 0.1287]], "relaxed_in": "r²SCAN+rVV10", "starting_structure": "a calculated one from the Alexandria database"}, "ground_state": {"method": "r²SCAN+rVV10", "program": "dft", "energy_above_hull_meV_per_atom": 54, "magnetic_order": "none"}, "notes_on_the_results": {"notes": ["By Löwdin's projections, Sb1's valence shell holds 1.58 s and 3.70 p electrons, of which the p orbital along the axis of Vzz holds 1.03 electrons, and the two across it 1.33 each on average; Sb2's valence shell holds 1.59 s and 3.98 p electrons, of which the p orbital along the axis of Vzz holds 1.17 electrons, and the two across it 1.41 each on average. These counts move charge from anions to cations, so they compare only between sites with like neighbours, and to about 0.03 electron. In our tests such counts followed large changes of a gradient, but not always those of about 10%. In a few test crystals an s electron was worth about −19 mm/s of shift, and a p electron +1."]}, "run_times": {"this_property": ["r²SCAN+rVV10 single point with electric field gradients, 2 runs (10 atoms): 27 s (960 k-points) and 53 s (1,620 k-points) on 16 vCPUs (AMD EPYC).", "r²SCAN+rVV10 single point (10 atoms, 450 k-points): 29 s on 16 vCPUs (AMD EPYC).", "Together these used 29 vCPU-minutes."]}}